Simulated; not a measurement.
{"formula": "Ti2RuRh", "space_group": "Fm-3m", "property": "orbital make-up of the electronic states", "method": {"name": "r²SCAN, with Löwdin's projections of the states", "program": "our DFT code", "known_error": "In our tests on 61 crystals, our DFT code and VASP agreed within 0.05 eV on a centre and 1 point on a share nine times in ten, but another choice of orbitals often changes a share by 10 to 60% of itself, and typically moves a centre by 0.1 eV, or by 0.3 for an early metal's d and 0.7 for a metal's p."}, "notes": ["Our DFT code projects the states on free atoms' orbitals, made orthogonal by Löwdin's method, and our own script averages over energy, so counts and shares are approximate.", "A shell's centre is the mean energy of the middle 80% of its filled states, over all its element's atoms, and its marks are the means around their 10% and 90% points. Its count includes its share of the bonds, so a formally empty shell has one too.", "Energies are from the Fermi level, and states are counted down to −12 eV, or −17 for Ti 3d. A shell may have gaps between its marks, so its centre is a mean and needn't be a level. Weight in a distant band can pull a mark far out, and the centre too.", "Densities of states are of both spins, and are converged to about 5%, except beside narrow peaks and in dips. Those at the Fermi level are averaged over about 0.1 eV, so beside a steep edge they take in its tail.", "The rest of the states lies in shells that aren't named, such as most elements' outer s, or in no orbital, as between the atoms. Most metals' empty p shells aren't projected on, so their neighbours' counts and shares take in part of that weight."], "values": {"filled_shells": {"Ti 3d": {"electrons_per_atom": 2.7, "centre_eV": -3.03, "lower_mark_eV": -5.0, "upper_mark_eV": -0.7}, "Ru 4d": {"electrons_per_atom": 7.4, "centre_eV": -3.29, "lower_mark_eV": -5.0, "upper_mark_eV": -2.0}, "Rh 4d": {"electrons_per_atom": 8.3, "centre_eV": -3.86, "lower_mark_eV": -5.1, "upper_mark_eV": -2.0}}, "states_at_the_fermi_level_per_eV_per_atom": 0.83, "mean_states_per_eV_per_atom_in_ranges_from_the_fermi_level": {"−1.5 to 0 eV": 0.35, "−0.3 to 0 eV": 0.59, "0 to 0.3 eV": 1.29, "0 to 1.5 eV": 1.83}, "shares_at_the_fermi_level_percent": {"Ti 3d": 55, "Rh 4d": 26, "Ru 4d": 12, "the rest": 7}, "states_at_the_fermi_level_per_eV_per_atom_of_its_element": {"Ti 3d": 0.91, "Ru 4d": 0.39, "Rh 4d": 0.88}}, "structure": {"cell": {"a": 6.15}, "sites": [["Ti", "8c", 0.25, 0.25, 0.25], ["Ru", "4a", 0, 0, 0], ["Rh", "4b", 0.5, 0.5, 0.5]], "relaxed_in": "r²SCAN", "starting_structure": "a calculated one from the Materials Project"}, "ground_state": {"method": "r²SCAN", "program": "our DFT code", "energy_above_hull_meV_per_atom": 31, "magnetic_order": "none"}, "notes_on_the_results": {"notes": ["Within 1.5 eV of the Fermi level the density of states, per eV and atom and averaged over about 0.1 eV, is highest (2.42) at +1.25 eV. Within 1.5 eV of the Fermi level it is lowest (0.19) at −0.55 eV."]}, "run_times": {"this_property": ["Our DFT code, r²SCAN single point with density of states (4 atoms, 10×10×10 k-mesh, 19×19×19 k-mesh for the density of states): 13 s on 4 vCPUs (Intel Xeon)."]}}